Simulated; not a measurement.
{"formula": "TbDyAg2S4", "space_group": "Cmm2", "property": "relaxed structure and formation energy", "method": {"name": "r²SCAN", "program": "our DFT code", "known_error": "On compounds of trivalent lanthanides with 4f in the core in our tests, it missed measured volumes by 1.5% and five formation enthalpies by 0.1 eV per atom on average. Its competing phases and elements may have used any of our builds. Put on one zero, their energies agreed within 0.13 meV per atom in nine of ten, but about one magnetic run in fifty ended in another state."}, "notes": ["A learned potential took the relaxation's first steps, and DFT finished it. No distortion of lower symmetry was looked for, except any that an order of spins or orbitals brings, so the crystal may be unstable against one.", "The hull is built from a list of measured and predicted phases of these elements, in the same method. Most of those were relaxed by a learned potential and then loosely by DFT, which in a few left the potential's cell as it was.", "A label such as S1 counts that element's sites, in the structure's order.", "Our list of phases has no other structure of this formula, so none was compared.", "Tb and Dy are calculated as trivalent, with their 4f electrons held in the core, so those moments and levels are left out. Their PAW files are pslibrary's, regenerated with an added f projector that was set by agreement with VASP.", "Holding 4f in the core leaves false steps in formation energy from one lanthanide to the next. The energy above the hull mostly cancels these steps. A frozen 4f shell overstates the lanthanides' contraction. In our r²SCAN tests against measured cells, insulators' volumes were typically 2% too large with Pr or Nd and 1 to 2% too small with Dy to Tm, against 0.5% too large with Y, La or Lu.", "r²SCAN puts Cu's and Ag's filled d levels too high, so such a compound's gap is typically 0.6 to 1.1 eV too narrow, and can close."], "values": {"formation_energy_eV_per_atom": -1.568, "energy_above_hull_meV_per_atom": 0, "band_gap_eV": 1.63, "gap_is_direct": true, "least_direct_gap_eV": 1.63, "density_g_per_cm3": 6.3, "volume_Å3_per_atom": 21.92, "magnetic_order_without_4f_moments": "none", "dimensions_of_bonding": 3, "is_polar": true, "nearest_neighbours_Å": {"Ag–S": 2.6, "Dy–S": 2.75, "Tb–S": 2.76}, "neighbours": {"Ag": "4 S at 2.60 Å, 2 Tb at 3.40 Å and 2 Dy at 3.40 Å", "Tb": "6 S (2 at 2.76 and 4 at 2.78 Å) and 4 Ag at 3.40 Å [TbS₆ octahedron, angles 84 to 95°]", "Dy": "6 S (2 at 2.75 and 4 at 2.77 Å) and 4 Ag at 3.40 Å [DyS₆ octahedron, angles 84 to 96°]", "S1": "2 Ag at 2.60 Å, 2 Tb at 2.76 and 2.78 Å and 1 Dy at 2.77 Å", "S2": "2 Ag at 2.60 Å, 2 Dy at 2.75 and 2.77 Å and 1 Tb at 2.78 Å"}, "lowest_mixture_of_other_formulas": [{"formula": "DyAgS2", "space_group": "P4_32_12", "share_of_atoms": 0.5, "formation_energy_eV_per_atom": -1.562, "structure_is_from": "the Materials Project"}, {"formula": "TbAgS2", "space_group": "P-42_1m", "share_of_atoms": 0.5, "formation_energy_eV_per_atom": -1.567, "structure_is_by_analogy": true}], "energy_above_that_mixture_meV_per_atom": -3}, "structure": {"cell": {"a": 9.249, "b": 9.251, "c": 4.099}, "sites": [["Ag", "4c", 0.25, 0.25, 0], ["Tb", "2a", 0, 0, 0.2294], ["Dy", "2b", 0, 0.5, 0.77], ["S", "4d", 0.2015, 0, 0.7327], ["S", "4e", 0, 0.3003, 0.2662]], "relaxed_in": "r²SCAN", "before_relaxation": {"source": "a calculated one from the Open Quantum Materials Database", "space_group": "Cmm2", "cell": {"a": 9.26, "b": 9.263, "c": 4.131}, "sites": [["Ag", "4c", 0.25, 0.25, 0], ["Tb", "2a", 0, 0, 0.2251], ["Dy", "2b", 0, 0.5, 0.7749], ["S", "4d", 0.2008, 0, 0.7317], ["S", "4e", 0, 0.2998, 0.2683]]}}, "notes_on_the_results": {"notes": ["Through its 4 S, Ag shares edges with 2 Tb and 2 Dy, and corners with 4 Ag (Ag–S–Ag 126°), 2 Tb and 2 Dy. Through its 6 S, Tb shares edges with 4 Ag and 2 Tb, and corners with 4 Ag and 8 Dy. Through its 6 S, Dy shares edges with 4 Ag and 2 Dy, and corners with 4 Ag and 8 Tb.", "The formation energy is relative to fcc Ag, hcp Tb (taken without spin, though weak 5d moments would lower that metal by about 20 meV per atom in r²SCAN with 4f frozen), hcp Dy (taken without spin, though weak 5d moments would lower that metal by about 20 meV per atom in r²SCAN with 4f frozen) and orthorhombic S₈.", "No moments survive from a start with parallel spins.", "The band gap is direct, at Γ."]}, "run_times": {"relaxation_and_ground_state": ["The learned potential PET-OMat, first guess at the structure, which DFT may not use (8 atoms): 13 s on 4 vCPUs (AMD EPYC).", "Our DFT code, r²SCAN single point, 2 runs (8 atoms): 16 s (48 k-points, spin-polarised) and 28 s (216 k-points) on 4 vCPUs (Intel Xeon).", "Our DFT code, r²SCAN relaxation (8 atoms, 48 k-points, 5 steps): 15 s on 4 vCPUs (Intel Xeon).", "Our DFT code, r²SCAN single point with band energies, 2 runs (8 atoms, 48 k-points): 14 s (bands at 18 k-points) and 23 s (bands at 85 k-points) on 4 vCPUs (Intel Xeon).", "Together these used 7.3 vCPU-minutes."]}}